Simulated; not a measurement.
{"material": "amorphous Ti₇₇Ta₁₃Bi₅Ga₅ oxide", "family": "optical oxide films and glasses", "design": {"base": "Ti", "second": "Ta", "second_percent": 13, "third": "Bi", "third_percent": 5, "fourth": "Ga", "fourth_percent": 5}, "nominal_atomic_percent": {"Bi": 1.66, "Ga": 1.66, "O": 66.83, "Ta": 4.31, "Ti": 25.54}, "method": "One cell of this glass, which learned potentials quenched from the melt and DFT then relaxed. One cell's values scatter about the glass's. Springs kept the hot anions from pairing. So fast a quench leaves more disorder than a real glass has, and the composition may really crystallise or unmix. VASP then calculated the cells in r²SCAN+rVV10 at one k-point, without spin. A cell counts as relaxed if no force is over 0.15 eV/Å. A learned potential proposes how the ions follow a strain or a field, and directions in which it slides are pinned. That can leave one cell's modulus a fifth too high. The moduli are Voigt's averages, an upper bound. Neighbours are counted within 1.32 times the cation's usual distance to its three nearest anions, and their means are over the cations. The mean bond length averages each kind of bond's median. The formation energy is from the elements' crystals and molecules, whose runs had their own cutoff and k-meshes, with no correction. The electrons' responses are plain r²SCAN's. The spectrum is of independent electrons on a finer mesh, with the empty bands raised by HSE06's shift. Tauc's line is fitted where α is 30,000 to 200,000 per cm, and no gap is given where it ends well below the cells' lowest transitions. The index is at 633 nm, from ε∞ in a finite field, with that spectrum's dispersion.", "check_against_measurements": {"summary": "Against measurements on dense films and bulk glasses of oxides and oxynitrides, this method's mean error, and its root-mean-square error in a change, were: density 1% low and 5% (45 cases); Young's modulus 18% low and 21% (29 cases); index 1% high and 3% (34 cases); dielectric constant κ 3% low and 37% (76 cases); Tauc gap 13% low and 23% (31 cases, and 1 with no value). Over amorphous materials of all sorts, they were 1% high and 2% for 50 bond lengths, and 1% high and 13% for 53 coordination numbers. No formation energy or thermal conductivity was compared.", "properties": {"density": {"bar": "met", "least_change_taken_as_resolved": "12%"}, "Young's modulus": {"bar": "missed, with an error in a change of 21% (23% among films), against a bar of 11% and 64% for predicting no change", "least_change_taken_as_resolved": "26%"}, "refractive index": {"bar": "missed, with an error in a change of 4.1% among films, against a bar of 3.5% and 19% for predicting no change", "least_change_taken_as_resolved": "7%"}, "dielectric constant κ": {"bar": "missed, with an error in a change of 37% (45% among films), against a bar of 15% and 90% for predicting no change", "least_change_taken_as_resolved": "57%"}, "Tauc gap": {"bar": "missed, with an error in a change of 23%, against a bar of 9% and 39% for predicting no change", "least_change_taken_as_resolved": "26%"}, "mean bond length": {"bar": "missed, with an error in a change of 2.7% among films, against a bar of 2% and 22% for predicting no change", "least_change_taken_as_resolved": "4%"}, "mean coordination number": {"bar": "missed, with an error in a change of 13% (15% among films), against a bar of 10% and 69% for predicting no change", "least_change_taken_as_resolved": "17%"}}}, "atoms_in_the_cell": {"Bi": 2, "Ga": 2, "O": 66, "Ta": 4, "Ti": 25}, "density_g_per_cm3": 4.969, "youngs_modulus_gpa": 114.93, "mean_coordination": 5.515, "mean_bond_length_angstrom": 1.959, "formation_energy_ev_per_atom": -3.079, "static_dielectric_constant": 28.702, "refractive_index": 2.356, "tauc_gap_ev": 3.986, "bulk_modulus_gpa": 93.723, "shear_modulus_gpa": 44.353, "electronic_dielectric_constant": 5.229, "hse06_gap_between_levels_at_gamma_ev": 3.699, "failures": [], "structure_from_the_learned_potential": {"cubic_cell_side_angstrom": 10.586, "positions_angstrom": {"Bi": [[4.102, 6.6, 9.912], [8.018, 5.507, 9.161]], "Ga": [[1.351, 4.975, 9.431], [0.056, 9.894, 7.569]], "O": [[0.559, 8.562, 0.874], [1.753, 6.824, 9.587], [2.59, 8.491, 3.54], [8.716, 9.765, 0.147], [5.388, 6.134, 3.012], [0.501, 3.17, 9.38], [9.703, 3.414, 6.795], [10.29, 1.133, 7.32], [6.92, 4.5, 2.328], [7.918, 2.428, 3.217], [3.252, 10.394, 5.445], [1.194, 3.108, 5.51], [0.831, 0.373, 10.056], [7.332, 3.425, 6.876], [3.609, 7.238, 7.657], [9.31, 0.012, 2.755], [4.011, 2.543, 5.844], [7.786, 8.975, 4.382], [5.192, 2.917, 1.677], [8.535, 4.756, 4.81], [5.834, 0.363, 3.964], [3.324, 1.619, 0.09], [4.995, 8.263, 3.797], [7.021, 0.846, 1.544], [8.648, 7.131, 10.514], [10.137, 8.617, 8.757], [9.358, 1.563, 0.507], [10.514, 4.326, 3.387], [3.763, 10.308, 2.195], [6.774, 6.879, 5.197], [6.258, 7.327, 9.441], [7.45, 9.067, 7.464], [2.985, 9.423, 10.488], [6.571, 8.369, 1.668], [1.252, 2.68, 1.692], [8.195, 1.022, 8.513], [5.593, 4.888, 10.335], [1.855, 9.78, 7.914], [5.463, 4.933, 7.125], [9.753, 9.05, 6.14], [3.287, 6.068, 5.048], [8.116, 6.348, 7.142], [0.742, 4.957, 0.777], [1.901, 8.024, 6.089], [4.767, 2.644, 8.556], [6.401, 10.068, 9.7], [6.783, 2.493, 10.256], [8.899, 3.987, 1.1], [0.554, 5.996, 5.585], [4.168, 10.284, 8.296], [1.846, 4.655, 7.591], [10.153, 5.719, 9.082], [8.575, 0.857, 5.2], [3.373, 4.685, 2.682], [2.207, 1.661, 7.433], [10.441, 8.461, 3.745], [8.355, 6.633, 2.862], [5.84, 4.061, 4.761], [3.423, 7.34, 1.43], [6.354, 1.198, 6.795], [3.111, 4.423, 10.112], [5.147, 9.139, 6.387], [1.328, 0.033, 2.019], [3.007, 1.891, 3.548], [0.811, 0.451, 4.872], [1.547, 6.343, 3.037]], "Ta": [[2.436, 1.601, 5.351], [8.42, 1.818, 6.823], [7.23, 8.459, 10.561], [4.65, 3.29, 10.326]], "Ti": [[6.858, 7.69, 3.462], [2.671, 1.27, 1.864], [7.224, 2.829, 1.492], [10.377, 10.395, 0.873], [0.849, 2.787, 7.542], [7.663, 0.8, 10.222], [5.922, 10.191, 7.632], [10.331, 4.42, 5.277], [7.569, 0.681, 3.315], [2.612, 0.191, 9.401], [9.945, 10.121, 4.464], [1.14, 7.535, 4.411], [4.377, 9.946, 3.943], [1.516, 4.632, 2.345], [10.446, 3.047, 0.532], [0.015, 7.421, 9.914], [8.645, 4.918, 2.913], [2.449, 6.207, 6.606], [3.356, 9.031, 6.966], [6.849, 5.207, 5.991], [8.087, 8.067, 6.212], [3.665, 6.778, 3.259], [2.364, 8.887, 1.573], [5.374, 3.014, 6.901], [5.2, 4.295, 3.109]]}}, "structure_relaxed_by_dft": {"cubic_cell_side_angstrom": 10.57, "positions_angstrom": {"Bi": [[4.055, 6.594, 9.924], [7.891, 5.539, 9.139]], "Ga": [[1.325, 4.963, 9.419], [0.065, 9.792, 7.462]], "O": [[0.526, 8.574, 0.818], [1.737, 6.813, 9.613], [2.54, 8.524, 3.531], [8.703, 9.755, 0.153], [5.35, 6.166, 2.982], [0.504, 3.144, 9.395], [9.703, 3.374, 6.786], [10.257, 1.066, 7.309], [6.939, 4.49, 2.443], [7.751, 2.333, 3.333], [3.331, 10.344, 5.525], [1.202, 3.04, 5.492], [0.89, 0.433, 10.102], [7.36, 3.423, 6.747], [3.558, 7.154, 7.684], [9.331, 0.084, 2.691], [3.988, 2.585, 5.853], [7.738, 9.047, 4.263], [5.183, 2.945, 1.736], [8.562, 4.8, 4.8], [5.738, 0.331, 3.955], [3.364, 1.652, 0.074], [4.932, 8.305, 3.817], [7.004, 0.784, 1.561], [8.651, 7.098, 10.557], [10.056, 8.584, 8.696], [9.347, 1.557, 0.494], [10.508, 4.31, 3.402], [3.765, 10.243, 2.038], [6.795, 6.909, 5.13], [6.368, 7.297, 9.322], [7.606, 9.266, 7.328], [2.961, 9.361, 10.389], [6.47, 8.342, 1.603], [1.269, 2.672, 1.734], [8.156, 1.212, 8.556], [5.607, 4.913, 10.379], [1.85, 9.725, 7.913], [5.585, 4.969, 7.205], [9.844, 8.899, 5.985], [3.336, 6.03, 5.063], [8.103, 6.426, 7.106], [0.714, 4.939, 0.792], [1.95, 8.01, 6.07], [4.828, 2.714, 8.521], [6.447, 10.045, 9.624], [6.716, 2.482, 10.339], [8.874, 3.921, 1.191], [0.563, 5.997, 5.574], [4.178, 10.316, 8.272], [1.78, 4.612, 7.568], [10.11, 5.707, 9.05], [8.609, 0.776, 5.183], [3.338, 4.638, 2.722], [2.206, 1.62, 7.473], [10.411, 8.481, 3.575], [8.308, 6.688, 2.828], [5.781, 4.131, 4.815], [3.331, 7.274, 1.458], [6.349, 1.205, 6.731], [3.136, 4.468, 10.078], [5.212, 8.957, 6.541], [1.334, 0.004, 2.047], [3.078, 1.633, 3.576], [0.871, 0.382, 4.892], [1.539, 6.344, 3.116]], "Ta": [[2.464, 1.556, 5.411], [8.397, 1.788, 6.783], [7.25, 8.444, 10.525], [4.69, 3.284, 10.315]], "Ti": [[6.772, 7.707, 3.402], [2.674, 1.246, 1.833], [7.188, 2.801, 1.614], [10.348, 10.38, 0.914], [0.808, 2.735, 7.57], [7.658, 0.831, 10.238], [5.937, 10.186, 7.633], [10.347, 4.4, 5.283], [7.475, 0.557, 3.339], [2.581, 0.222, 9.336], [9.968, 10.131, 4.366], [1.064, 7.601, 4.419], [4.221, 9.985, 3.845], [1.518, 4.656, 2.369], [10.44, 3.037, 0.577], [10.546, 7.387, 9.861], [8.657, 4.986, 2.904], [2.418, 6.168, 6.577], [3.394, 8.965, 6.994], [6.898, 5.261, 5.996], [8.078, 8.111, 6.127], [3.623, 6.824, 3.31], [2.342, 8.864, 1.474], [5.417, 3.055, 6.84], [5.175, 4.337, 3.148]]}}, "run_times": ["melt and quench on the learned potential PET-MAD-S 1.6 (with VASP's single points, to correct its pressure), 6 runs (97 to 103 atoms): 7,560 to 10,864 s each on 4 vCPUs (AMD EPYC).", "r²SCAN+rVV10 relaxation in VASP, 6 runs (97 to 103 atoms): 435 to 2,698 s each on 16 vCPUs (AMD EPYC, Intel Xeon).", "r²SCAN response to a field in VASP, 4 runs (99 to 103 atoms): 1,621 to 2,320 s each on 16 vCPUs (AMD EPYC).", "r²SCAN response to a field in VASP (again, by damped steps, as the Born charges had missed their sum rule), 2 runs (99 to 103 atoms): 2,495 to 3,866 s each on 16 vCPUs (AMD EPYC, Intel Xeon).", "r²SCAN+rVV10 force constants in VASP, 4 runs (99 to 103 atoms): 944 to 4,418 s each on 16 vCPUs (AMD EPYC, Intel Xeon).", "r²SCAN+rVV10 elastic constants in VASP, 6 runs (97 to 103 atoms): 1,710 to 2,871 s each on 16 vCPUs (AMD EPYC, Intel Xeon).", "HSE06 levels in VASP, 4 runs (99 to 103 atoms): 256 to 442 s each on 16 vCPUs (AMD EPYC, Intel Xeon).", "r²SCAN optical spectrum in VASP, 4 runs (99 to 103 atoms): 621 to 1,063 s each on 16 vCPUs (AMD EPYC, Intel Xeon)."]}